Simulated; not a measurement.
{"formula": "SrLa2O4", "space_group": "Fd-3m", "property": "point defect", "of": {"defect": "interstitial O"}, "method": {"name": "r²SCAN supercell at one k-point, searched from several starting structures in PBEsol, corrected for its size, and set against HSE06's band edges", "program": "VASP 6.6.1, with our DFT code for the band edges and the permittivity, and pydefect 0.10.1 for the correction"}, "notes": ["The remaining notes are on the crystal's structure and ground state.", "The gap in r²SCAN is typically 20 to 30% too narrow, by our tests."], "caution": "Some of these results are doubtful; see the notes after them.", "structure": {"origin_choice": 2, "cell": {"a": 10.321}, "sites": [["Sr", "8a", 0.125, 0.125, 0.125], ["La", "16d", 0.5, 0.5, 0.5], ["O", "32e", 0.264, 0.264, 0.264]], "relaxed_in": "r²SCAN", "starting_structure": "a calculated one from the Materials Project"}, "values": {"host_band_gap_eV": 5.14, "stable_charges": [1, 0, -2], "transition_levels": [{"charges": "+1/0", "above_valence_band_eV": 0.76, "below_conduction_band_eV": 4.38}, {"charges": "0/-2", "above_valence_band_eV": 2.46, "below_conduction_band_eV": 2.69}], "formation_energy_with_fermi_level_at_valence_band_top_eV": {"+1": 0.34, "0": 1.1, "-1": 3.75, "-2": 6.01}, "formation_energy_with_fermi_level_in_mid_gap_eV": 0.87, "growth_for_these_energies": {"favours_the_defect": "most", "chemical_potentials_from_elements_at_0_K_eV": {"O": -1.1}, "in_equilibrium_with": ["the phases into which the crystal would decompose, in its place", "O₂ gas at 1000 K and 1 bar"]}, "opposite_growth": {"chemical_potentials_from_elements_at_0_K_eV": {"O": -5.95}, "in_equilibrium_with": ["the phases into which the crystal would decompose, in its place", "elemental Sr", "solid SrO from the Materials Project"], "adds_to_formation_energy_eV": 4.85}, "unpaired_electrons": {"+1": 1, "0": 0, "-2": 0}, "capture_of_a_carrier": {"charge_before": -1, "captures": "hole", "zero_phonon_line_eV": 2.65, "relaxation_energy_eV": 2.12, "mean_phonon_energy_meV": 26, "huang_rhys_factor": 81.9, "classical_barrier_to_nonradiative_capture_eV": 0.03, "emission_peak_if_radiative_eV": null, "emission_width_at_300_K_eV": null}}, "ground_state": {"method": "r²SCAN", "program": "our DFT code", "energy_above_hull_meV_per_atom": 72, "magnetic_order": "none"}, "notes_on_the_results": {"notes": ["Charges from +2 to −2 were calculated, in a supercell of 56 atoms whose images lie 10.3 Å apart. There, at one mean-value k-point, away from Γ, VASP relaxed 16 defect structures with PBEsol, and then, with r²SCAN, the best at each charge that the defect held. A relaxation stops, often at its first step in the second functional, once it is predicted to gain under 4 meV more in the first or 8 meV in the second, and that gain is counted. One that runs out of steps may have up to 50 meV left. The size correction (after Kumagai and Oba) uses a static permittivity of 16.8.", "Aligned by the mean electrostatic potential, HSE06's valence-band top lies 0.67 eV below r²SCAN's, and its conduction-band bottom 0.19 eV above r²SCAN's, whose gap is 4.28 eV with the supercell's settings. Unless it is said below, a deep level stays put while those edges move, so its depth changes by that edge's shift.", "The level (0/−2) takes more than one electron at once (negative U), and there the charge −1 lies 0.19 eV higher.", "At a charge of −2, it has 2 La at 2.28 to 2.38 Å, 2 Sr at 2.45 to 2.49 Å and 2 O at 2.73 to 2.76 Å, and one O atom has moved 1.5 Å away from it. At a charge of 0, it has 1 O at 1.49 Å. At a charge of +1, with one unpaired electron and 77% of the atoms' spin on four O, it has 1 O at 1.45 Å.", "These energies put the crystal 72 meV per atom above its competing phases of other formulas, so it is taken as level with them, which narrows the chemical potentials' range or fixes them. From its element at 0 K, whatever else that would form, it costs 1.10 eV less.", "At a charge of −1 the defect can capture a hole from the valence-band top, which frees 2.65 eV. The atoms then move, by 4.3 amu^½ Å in mass-weighted distance, and give 2.12 eV to phonons, so the emission peaks at 0.53 eV. Of that relaxation, 0.38 eV is the correction for the cell's size, mostly for the ions' polarisation beyond it. The motion and its forces are only those within the cell. By the forces that set off that motion, the phonons' mean energy is 26 meV, and so the Huang–Rhys factor is 82. That makes the band 0.55 eV wide at half its height in the cold, and 0.81 eV at 300 K. The two states' parabolas cross 0.03 eV up, which is the classical barrier to capture without light. Any error in HSE06's gap passes into these energies. This capture is at the level (0/−1), 2.65 eV above the valence-band top and 2.49 eV below the conduction-band bottom. That isn't among the levels above, since the state at a charge of −1 misses being stable by 0.19 eV where it comes nearest. In that state, with one unpaired electron and 87% of the atoms' spin on two O, it has 1 O at 2.08 Å, 2 La at 2.42 to 2.49 Å and 2 Sr at 2.46 Å. Stiff modes rule the phonons' mean energy, so the Huang–Rhys factor is a lower bound. By these energies so much of what the capture frees goes to phonons that it would hardly give light, so its peak and width are only for information. The hole is taken from its band's edge, though by this method it first traps itself in this crystal, by 0.55 eV, which would lower the zero-phonon line by as much. In our tests in GaN, this method's emission peaks were 0.15 to 0.9 eV too low.", "Much of the conduction-band bottom lies on La, whose 4f levels r²SCAN misplaces, so the defect's levels are less sure than usual.", "These numbers aren't settled, and are only for information. With the Fermi level at the valence-band top, the formation energy came out at 1.37 eV at a charge of +2.", "O₂ is taken as no richer than at 1000 K and 1 bar, and all else is at 0 K. With the Fermi level less than 2.14 eV below the conduction-band bottom its energy is below zero, so it would form until it had pushed the Fermi level back. No growth is in equilibrium with so unstable a crystal. Its own atoms' chemical potentials are on average 0.07 eV higher than those that are used, and one element's may be many times that, which would shift the formation energies, but not the levels.", "Each charge's spin was chosen at a k-point that splits degenerate levels, and in PBEsol unless another came close there, so a higher one may be the true one. Only its likeliest places were calculated, so a lower one may have been missed. Only the nearest neighbours are listed, so longer bonds may be left out. HSE06 often makes so wide a gap too narrow, by a few tenths of an eV or, in the widest, by over 2 eV, so levels may lie further from one edge or both than is given, and one just inside the true gap may be missed. The edges' error also passes into the formation energies of charged states, and of those with a shallow or localised carrier.", "The remaining notes are on the crystal's structure and ground state.", "Another structure of this formula, one from the Materials Project in space group Pnma, lies 30 meV per atom below the crystal."], "on_the_method": {"known_error": "This sort of defect wasn't checked systematically, but donors' levels deeper than 0.1 eV were 0.4 eV from measured ones on average, and anion vacancies' 0.6 eV; formation energies were 0.5 eV off for Schottky and Frenkel pairs, nearly all in halides, and a like calculation of neutral oxygen vacancies was 0.8 eV off."}}, "run_times": {"this_property": ["Our DFT code, r²SCAN single point (14 atoms, 4×4×4 k-mesh): 8 s on 4 vCPUs (AMD EPYC).", "Our DFT code, HSE06 single point with band energies (14 atoms, 3×3×3 k-mesh, bands at 2 k-points): 36 s on 16 vCPUs (AMD EPYC).", "Our DFT code, r²SCAN single point with band energies (14 atoms, 4×4×4 k-mesh, bands at 4 k-points): 10 s on 4 vCPUs (AMD EPYC).", "Our DFT code, r²SCAN DFPT Γ-point phonons, permittivity and Born charges with their ground state (14 atoms, 4×4×4 k-mesh, further k-points of its own for the field's response): 31 s on 16 vCPUs (AMD EPYC).", "pydefect, finite-size charge corrections, 16 runs: 1 to 4 s each on 4 vCPUs, summing to 41 s.", "Its runs, timed or not, include those on the perfect crystal, and any on an element, but not those behind its hull of competing phases."]}}